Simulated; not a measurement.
{"formula": "BaAg3Cd2", "space_group": "P6/mmm", "property": "Bader charges", "method": {"name": "r²SCAN, with Bader's analysis of the density", "program": "our DFT code", "known_error": "In our tests on over 100 crystals, our DFT code's and VASP's mean charges of an element differed by 0.01 e in the median, and by about 0.3 e at most, in perchlorates, where our DFT code's match a calculation with all the electrons."}, "notes": ["A Bader charge is not an oxidation state: in a salt it's usually smaller, and in an alloy it also counts how the atoms share the space.", "Our own script averages the atoms' charges, and gives any maximum of the density on a bond between two like atoms of a non-metal or metalloid to those atoms.", "Electrons between the atoms, as in an electride, count as an atom's unless the density has a maximum there."], "structure": {"cell": {"a": 6.019, "c": 4.61}, "sites": [["Ba", "1a", 0, 0, 0], ["Ag", "3g", 0.5, 0, 0.5], ["Cd", "2c", "1/3", "2/3", 0]], "relaxed_in": "r²SCAN", "starting_structure": "a calculated one from the Alexandria database"}, "values": {"mean_charges_e": {"Ba": 1.24, "Ag": -0.38, "Cd": -0.05}, "mean_basin_volumes_Å3": {"Ba": 28.5, "Ag": 24.0, "Cd": 22.0}}, "ground_state": {"method": "r²SCAN", "program": "our DFT code", "energy_above_hull_meV_per_atom": 5, "magnetic_order": "none"}, "run_times": {"this_property": ["Our DFT code, r²SCAN single point with Bader charges (6 atoms, 704 k-points): 22 s on 4 vCPUs (Intel Xeon)."]}}